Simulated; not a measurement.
{"formula": "CuScO2", "space_group": "R-3m", "property": "point defect", "of": {"defect": "Cu vacancy"}, "method": {"name": "r²SCAN supercell at one k-point, searched from several starting structures in PBEsol, corrected for its size, and set against HSE06's band edges", "program": "VASP 6.6.1, with our DFT code for the band edges and the permittivity, and pydefect 0.10.1 for the correction", "known_error": "This sort of defect wasn't checked systematically, but donors' levels deeper than 0.1 eV were 0.4 eV from measured ones on average, and anion vacancies' 0.6 eV; formation energies were 0.5 eV off for Schottky and Frenkel pairs, nearly all in halides, and a like calculation of neutral oxygen vacancies was 0.8 eV off."}, "notes": ["Charges from +1 to −1 were calculated, in a supercell of 60 atoms whose images lie 9.6 Å apart. There, at one mean-value k-point, away from Γ, VASP relaxed seven defect structures with PBEsol, and then, with r²SCAN, the best at each charge that the defect held. A relaxation stops, often at its first step in the second functional, once it is predicted to gain under 4 meV more in the first or 8 meV in the second, and that gain is counted. One that runs out of steps may have up to 50 meV left. The size correction (after Kumagai and Oba) uses a static permittivity of 8.0 to 14.8 by axis.", "The remaining notes are on the crystal's structure and ground state.", "r²SCAN binds monovalent Cu in oxides too weakly against divalent Cu and the metal, by about 0.1 eV for each Cu atom in our test against measurement. So it makes Cu₂O unstable against CuO and Cu, though the real one is stable.", "r²SCAN puts Cu's and Ag's filled d levels too high, so such a compound's gap is typically 0.8 to 1.5 eV too narrow, and can close."], "caution": "Some of these results are doubtful; see the notes after them.", "structure": {"cell": {"a": 3.216, "c": 17.031}, "sites": [["Cu", "3a", 0, 0, 0], ["Sc", "3b", 0, 0, 0.5], ["O", "6c", 0, 0, 0.107]], "relaxed_in": "r²SCAN", "starting_structure": "a measured one from the Crystallography Open Database"}, "values": {"host_band_gap_eV": 3.6, "stable_charges": [0, -1], "transition_levels": [{"charges": "0/-1", "above_valence_band_eV": 0.04, "below_conduction_band_eV": 3.56, "kind": "probably a shallow acceptor"}], "formation_energy_with_fermi_level_at_valence_band_top_eV": {"0": 2.03, "-1": 2.06}, "formation_energy_with_fermi_level_in_mid_gap_eV": 0.27, "growth_for_these_energies": {"favours_the_defect": "most", "chemical_potentials_from_elements_at_0_K_eV": {"Cu": 0.0}, "in_equilibrium_with": ["the phases into which the crystal would decompose, in its place", "solid CuO from the Materials Project", "solid Sc₂O₃ from the Materials Project"]}, "unpaired_electrons": {"0": 1, "-1": 0}}, "ground_state": {"method": "r²SCAN", "program": "our DFT code", "energy_above_hull_meV_per_atom": 12, "magnetic_order": "none"}, "notes_on_the_results": {"notes": ["Aligned by the mean electrostatic potential, HSE06's valence-band top lies 0.71 eV below r²SCAN's, and its conduction-band bottom 0.38 eV above r²SCAN's, whose gap is 2.51 eV with the supercell's settings. Unless it is said below, a deep level stays put while those edges move, so its depth changes by that edge's shift.", "At a charge of 0 the hole has a wide orbital made of the band's own states, so that hole's energy is counted from the valence-band top, and moves with it from r²SCAN to HSE06.", "At a charge of −1, its 2 nearest O (at first 1.82 Å away) move about 0.05 Å outwards. At a charge of 0, with one unpaired electron, its 2 nearest O (at first 1.82 Å away) move about 0.05 Å outwards.", "These energies put the crystal 12 meV per atom above its competing phases of other formulas, which is within the functional's error, so it is taken as level with them, which narrows the chemical potentials' range or fixes them.", "With the Fermi level at the valence-band top, the formation energy is 2.40 eV at a charge of +1. By these runs that charge is never stable, and in a larger cell the defect may not keep it.", "O₂ is taken as no richer than at 1000 K and 1 bar, and all else is at 0 K. With the Fermi level less than 1.53 eV below the conduction-band bottom its energy is below zero, so it would form until it had pushed the Fermi level back.", "The level (0/−1) is probably shallow, since nearly all of its depth is the correction for the cell's size. HSE06 often makes so wide a gap too narrow, by a few tenths of an eV or, in the widest, by over 2 eV, so levels may lie further from one edge or both than is given, and one just inside the true gap may be missed. The edges' error also passes into the formation energies of charged states, and of those with a shallow or localised carrier."]}, "run_times": {"this_property": ["Our DFT code, r²SCAN single point (4 atoms, 196 k-points): 3 s on 4 vCPUs (AMD EPYC).", "Our DFT code, HSE06 single point with band energies, 2 runs (4 atoms, 196 k-points): 7 s (bands at 1 k-point) and 23 s (bands at 3 k-points) on 16 vCPUs (AMD EPYC).", "Our DFT code, r²SCAN single point with band energies (4 atoms, 432 k-points, bands at 4 k-points): 3 s on 4 vCPUs (AMD EPYC).", "Our DFT code, r²SCAN DFPT Γ-point phonons, permittivity and Born charges with their ground state (4 atoms, 338 k-points, further k-points of its own for the field's response): 13 s on 4 vCPUs (AMD EPYC).", "pydefect, finite-size charge corrections, 7 runs: 1 to 3 s each on 4 vCPUs, summing to 14 s.", "Its runs, timed or not, include those on the perfect crystal, and any on an element, but not those behind its hull of competing phases."]}}